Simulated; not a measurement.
{"formula": "GdNi2Sn2", "space_group": "P4/nmm", "property": "Raman spectrum", "method": {"name": "harmonic modes at Γ, from force constants by displacements in r²SCAN", "program": "The DFT code, with our own scripts for the modes and their symmetries", "known_error": "In our tests on 8 metals, half of 23 measured Raman lines were met within 2.1%, but three were 13 to 15% off; none of those crystals had an imaginary mode at Γ."}, "notes": ["The lines' areas aren't calculated.", "The magnetic order has less symmetry than the atoms, and the modes are averaged over its domains, so any splitting that it causes is left out.", "Scattering by magnons is left out.", "A negative frequency is an imaginary one.", "The k-points can move a metal's low modes far: in our tests a denser mesh raised one by half in one metal, and made a large imaginary one real in another.", "The values leave out spin–orbit coupling.", "The remaining notes are on the crystal's structure and ground state.", "r²SCAN can choose the wrong magnetic order in a metal."], "caution": "Some of these results are doubtful; see the notes after them.", "structure": {"origin_choice": 2, "cell": {"a": 4.365, "c": 10.104}, "sites": [["Gd", "2c", 0.25, 0.25, 0.2373], ["Ni", "2a", 0.75, 0.25, 0], ["Ni", "2c", 0.25, 0.25, 0.629], ["Sn", "2b", 0.75, 0.25, 0.5], ["Sn", "2c", 0.25, 0.25, 0.8741]], "relaxed_in": "r²SCAN", "starting_structure": "a calculated one from the Open Quantum Materials Database"}, "values": {"lines_allowed_by_symmetry": 10, "strongest_line_cm-1": null, "strongest_line_percent_of_area": null, "strongest_line_efficiency_1e-9_per_cm_per_sr": null, "total_efficiency_1e-9_per_cm_per_sr": null, "lines": [{"frequency_cm-1": -27, "symmetry": "Eg", "kinetic_energy_and_motion": "Sn 45%, Ni 38%, Gd 17%"}, {"frequency_cm-1": 78, "symmetry": "A1g", "kinetic_energy_and_motion": "Gd 100%"}, {"frequency_cm-1": 83, "symmetry": "Eg", "kinetic_energy_and_motion": "Gd 57%, Ni 25%, Sn 19%"}, {"frequency_cm-1": 105, "symmetry": "Eg", "kinetic_energy_and_motion": "Ni 44%, Sn 31%, Gd 25%"}, {"frequency_cm-1": 112, "symmetry": "B1g", "kinetic_energy_and_motion": "Sn 100%"}, {"frequency_cm-1": 133, "symmetry": "A1g", "kinetic_energy_and_motion": "Sn 75%, Ni 25%"}, {"frequency_cm-1": 158, "symmetry": "B1g", "kinetic_energy_and_motion": "Ni 100%"}, {"frequency_cm-1": 213, "symmetry": "Eg", "kinetic_energy_and_motion": "Sn 50%, Ni 49%"}, {"frequency_cm-1": 229, "symmetry": "Eg", "kinetic_energy_and_motion": "Sn 56%, Ni 44%"}, {"frequency_cm-1": 248, "symmetry": "A1g", "kinetic_energy_and_motion": "Ni 75%, Sn 25%"}], "optical_modes_by_where_symmetry_allows_them": {"Raman": "3A1g + 2B1g + 5Eg", "infrared": "4A2u + 4Eu"}}, "ground_state": {"method": "r²SCAN", "program": "dft", "energy_above_hull_meV_per_atom": 0, "magnetic_order": "antiferromagnetic"}, "notes_on_the_results": {"notes": ["In r²SCAN the crystal has no gap, so any laser would be in resonance.", "An imaginary frequency means that in r²SCAN the crystal would distort along that vibration. Moving the atoms along the vibration at 27i cm⁻¹ would lower the space group to C2/m or P2_1/m, or further, depending on how its components are combined.", "Its harmonic spectrum, by frozen waves, has a mode of 33i cm⁻¹ at Z, so the crystal may distort at 0 K, and all of this is for the undistorted structure. r²SCAN can invent an imaginary mode in a magnetic metal: in our test it gave a stable ferromagnet (hcp Co) a large one, in two programs."]}, "run_times": {"this_property": ["r²SCAN finite-difference Γ-point phonons with their ground state (20 atoms, 256 k-points, spin-polarised): 2.5 h on 16 vCPUs (Intel Xeon)."]}}